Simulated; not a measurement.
{"formula": "SrPdAsO6", "space_group": "P312", "property": "magnetocrystalline anisotropy and orbital moments", "method": {"name": "r²SCAN with spin–orbit coupling, by second variation with a local stand-in for r²SCAN's exchange–correlation kernel in the spins' response", "program": "dft", "known_error": "On 20 ferromagnetic metals in our tests, given their measured structures and orders, it had the measured easy direction for 15 and the anisotropy constant within a factor of two for 10, but another order can reverse its sign."}, "notes": ["These values belong to the calculated collinear order, which may well not be the real one, and another order would have others.", "The finest k-mesh has 3,584 points, with 76 empty bands and a smearing of 0.1 eV.", "The remaining notes are on the crystal's structure and ground state.", "Without a U, r²SCAN can turn an insulating oxide or halide with moments into a metal.", "r²SCAN can give a metal moments that are too large, or that the real one lacks, and can choose the wrong order."], "caution": "The crystal's structure or ground state is in some doubt; see the notes after the results.", "values": {"anisotropy_constant_MJ_per_m3": null}, "structure": {"cell": {"a": 5.03, "c": 5.432}, "sites": [["Sr", "1a", 0, 0, 0], ["Pd", "1d", "1/3", "2/3", 0.5], ["As", "1f", "2/3", "1/3", 0.5], ["O", "6l", 0.3853, 0.0206, 0.6939]], "relaxed_in": "r²SCAN", "starting_structure": "a calculated one from the Alexandria database"}, "ground_state": {"method": "r²SCAN", "program": "dft", "energy_above_hull_meV_per_atom": 96, "magnetic_order": "ferromagnetic", "kind_of_order_is_decided_in_this_method": false}, "notes_on_the_results": {"notes": ["None of the figures below is given as a value, since it is an oxide or a halide that comes out as a metal, which is often false and then spoils the anisotropy.", "Spin–orbit coupling is added to the collinear state by second variation. In r²SCAN the spin moments within atomic spheres are Pd 0.22, O 0.11 μB. The net spin moment gives μ₀M = 0.10 T.", "The spins come out lying in the plane at right angles to c. Along c they cost 0.75 meV per magnetic atom more, so K = −1.01 MJ/m³, to within about 0.01 from the k-points and their smearing.", "Orbital moments within atomic spheres, in second variation, with the spins along c and then along [1 −1 0], and positive where parallel to the atom's spin: Pd 0.029 and 0.018; O 0.000 and 0.003 μB.", "The remaining notes are on the crystal's structure and ground state.", "The magnetic order is undecided, since the lowest states are too close to rank with confidence.", "The Pd ions lie on a symmetry axis and, by a rough count from the net moment, may have their d level partly filled. Uniform strains that split it led to no clearly lower state, but no run started from a Jahn–Teller distortion that alternates from ion to ion. So r²SCAN could have missed a gap that needs such a distortion, or an order of the orbitals or charges."]}, "run_times": {"this_property": ["r²SCAN single point with force-theorem magnetic anisotropy, 2 runs (9 atoms, 448 k-points, spin-polarised): 35 s and 95 s (3,584-point k-mesh for the non-self-consistent bands) on 16 vCPUs (AMD EPYC).", "pymatgen, Ewald sums of magnetic dipoles: 1 s on 4 vCPUs (AMD EPYC).", "Together these used 35 vCPU-minutes."]}}